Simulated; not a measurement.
{"formula": "SnS2", "space_group": "P-3m1", "property": "point defect", "of": {"defect": "S on Sn's site"}, "method": {"name": "DD-RSH-CAM supercell at one k-point, with the atoms relaxed from where r²SCAN+rVV10 left them after a search in PBEsol, and corrected for its size, with r²SCAN+rVV10's changes of energy in a larger supercell of 108 atoms", "program": "VASP 6.6.1, with our DFT code for the band gap and the permittivities, and pydefect 0.10.1 for the correction", "known_error": "This sort of defect wasn't checked systematically, but donors' levels deeper than 0.1 eV were 0.4 eV from measured ones on average, and anion vacancies' 0.2 eV; those tests had no larger supercell and no relaxation in the hybrid."}, "notes": ["Charges from +2 to 0 were calculated, in a supercell of 54 atoms whose images lie 11.0 Å apart. There, at one mean-value k-point, away from Γ, VASP relaxed eight defect structures with PBEsol, and then, with r²SCAN+rVV10, the best at each charge that the defect held. A relaxation stops, often at its first step in the second functional, once it is predicted to gain under 4 meV more in the first or 8 meV in the second, and that gain is counted. One that runs out of steps may have up to 50 meV left. The size correction (after Kumagai and Oba) uses a static permittivity of 5.6 to 17.0 by axis.", "Only the nearest neighbours are listed, so longer bonds may be left out.", "The remaining notes are on the crystal's structure and ground state.", "The gap in r²SCAN+rVV10 is typically 20 to 30% too narrow, by our tests."], "caution": "Some of these results are doubtful; see the notes after them.", "values": {"host_band_gap_eV": 2.79, "stable_charges": [1, 0], "further_charges_may_be_stable": true, "transition_levels": [{"charges": "+1/0", "above_valence_band_eV": 0.54, "below_conduction_band_eV": 2.26}], "capture_of_a_carrier": {"charge_before": 1, "captures": "electron", "zero_phonon_line_eV": 2.26, "relaxation_energy_eV": 0.38, "mean_phonon_energy_meV": 36, "huang_rhys_factor": 10.7, "classical_barrier_to_nonradiative_capture_eV": 2.31, "emission_peak_if_radiative_eV": 1.88, "emission_width_at_300_K_eV": 0.36}}, "structure": {"cell": {"a": 3.661, "c": 5.965}, "sites": [["Sn", "1a", 0, 0, 0], ["S", "2d", "1/3", "2/3", 0.2455]], "relaxed_in": "r²SCAN+rVV10", "starting_structure": "a calculated one from the Materials Project"}, "ground_state": {"method": "r²SCAN+rVV10", "program": "our DFT code", "energy_above_hull_meV_per_atom": 0, "magnetic_order": "none"}, "notes_on_the_results": {"notes": ["VASP then relaxed the perfect cell and three of the defect's structures in DD-RSH-CAM, on the same lattice but without dispersion forces. The perfect cell's atoms moved by up to 0.03 Å, which gained 0.17 eV, and the defect's structures were given the same moves beforehand. The valence-band top is the perfect cell's highest level, moved by r²SCAN's step from its k-point to the true top. The gap of 2.79 eV is DD-RSH-CAM's by our DFT code on r²SCAN's structure, plus the 0.10 eV by which relaxing widened it at the cell's k-point. These values leave out spin–orbit coupling, which hardly changes the ground state's gap. DD-RSH-CAM's share of exact exchange falls from 100% at short range to 15% at long range, which is the inverse of the crystal's electronic permittivity, and is half way between at 0.4 Å.", "A charge of +2 isn't counted, since its last carriers may belong to the host, and stay near the defect only in so small a cell. But it may be a real state of the defect.", "With r²SCAN+rVV10, VASP also relaxed the states that are stable or nearly so in a larger supercell, of 108 atoms whose images lie 14.0 Å apart, and corrected them likewise. That changed their energies by −0.02 eV at +1 and +0.03 eV at 0. DD-RSH-CAM wasn't run in that cell, and its energies at those charges are given the same changes.", "As the Fermi level rises through the gap, the defect's charge seems to go from +2 to +1, then 0. (+2/+1) isn't settled, and came out 0.03 eV above the valence-band top and 2.77 eV below the conduction-band bottom. (+1/0) lies 0.54 eV above the valence-band top and 2.26 eV below the conduction-band bottom. No negative state was found to be stable in the gap.", "Counting from the valence-band top, the study from r²SCAN+rVV10's energies, in HSE06's gap of 2.3 eV, has (+1/0) at 0.34 eV. That puts (+1/0) 1.98 eV below HSE06's conduction-band bottom.", "At a charge of +2, it has 6 S at 2.26 to 2.30 Å, where Sn had 6 S at 2.56 Å. At a charge of +1, with one unpaired electron and 88% of the atoms' spin on seven S, it has 6 S at 2.34 to 2.38 Å, where Sn had 6 S at 2.56 Å. At a charge of 0, it has 6 S at 2.41 to 2.44 Å, where Sn had 6 S at 2.56 Å.", "The defect's own relaxation in DD-RSH-CAM gained 0.18 eV at +2, 0.05 eV at +1 and 0.02 eV at 0.", "At a charge of +1 the defect can capture an electron from the conduction-band bottom, which frees 2.26 eV. The atoms then move, by 1.4 amu^½ Å in mass-weighted distance, and give 0.38 eV to phonons, so the emission peaks at 1.88 eV. Of that relaxation, 0.16 eV is the correction for the cell's size, mostly for the ions' polarisation beyond it. The motion and its forces are only those within the cell. By the forces that set off that motion, the phonons' mean energy is 36 meV, and so the Huang–Rhys factor is 11. That makes the band 0.27 eV wide at half its height in the cold, and 0.36 eV at 300 K. The two states' parabolas cross 2.3 eV up, which is the classical barrier to capture without light. Any error in DD-RSH-CAM's gap passes into these energies. Stiff modes rule the phonons' mean energy, so the Huang–Rhys factor is a lower bound. This hybrid's light wasn't checked against measurement.", "No run was made at a negative charge, since the search stops where PBEsol shows no level of the defect's own for more electrons, so such a state isn't ruled out. That near the valence-band top, and at so high a charge, (+2/+1) may not lie in the gap at all, given the error of the correction for the cell's size."]}, "run_times": {"this_property": ["Our DFT code, r²SCAN DFPT permittivity and Born charges with their ground state (3 atoms, 243 k-points, 243-point k-mesh for the density and further k-points of its own for the field's response): 19 s on 4 vCPUs (Intel Xeon).", "Our DFT code, RPA@r²SCAN dielectric matrix at one q-point with its ground state (3 atoms, 9 k-points, 621 empty bands, 150 eV screening cutoff): 5 s on 4 vCPUs (AMD EPYC).", "Our DFT code, DD-RSH-CAM single point (3 atoms, 196 k-points): 10 s on 16 vCPUs (AMD EPYC).", "Our DFT code, DD-RSH-CAM's screened stand-in single point with band energies (3 atoms, 196 k-points, bands at 6 k-points): 34 s on 16 vCPUs (AMD EPYC).", "Our DFT code, r²SCAN single point, 2 runs (3 atoms): 4 s (196 k-points) and 5 s (700 k-points) on 4 vCPUs (AMD EPYC).", "Our DFT code, r²SCAN single point with band energies, 4 runs (3 atoms): from 3 s (196 k-points, bands at 32 k-points) to 4 s (288 k-points, bands at 4 k-points) on 4 vCPUs (AMD EPYC), summing to 15 s.", "Our DFT code, HSE06 single point with band energies (3 atoms, 196 k-points, bands at 6 k-points): 25 s on 16 vCPUs (AMD EPYC).", "Our DFT code, r²SCAN DFPT Γ-point phonons, permittivity and Born charges with their ground state (3 atoms, 243 k-points, 243-point k-mesh for the density and further k-points of its own for the field's response): 14 s on 4 vCPUs (AMD EPYC).", "pydefect, finite-size charge corrections, 9 runs: 2 to 3 s each on 4 vCPUs (AMD EPYC), summing to 22 s.", "Its runs, timed or not, include those on the perfect crystal, and the semilocal search for the defect's structures."]}}